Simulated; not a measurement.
{"film": "organosilicate glass (SiCOH) with one methyl group to three Si", "gas": "HF", "bond": "Si–CH₃", "reaction": "Si–CH₃ + HF → Si–F + CH₄", "method": "Plane-wave PAW DFT in VASP 6.6.1, at Γ, in fixed periodic cells with one molecule and no spin. The learned potential PET-MAD, with D3(BJ), proposed paths from each bond's roomiest sides, chose the bonds that DFT repeats, and chose the optimiser's steps. r²SCAN+rVV10 converged every minimum and saddle on its own forces at 400 eV, and relaxed down both sides of each saddle. Vibrations, and the energies that an outcome or a doubt quotes, are also at those settings. The other energies are single points at those structures, at 600 eV and with harder PAW datasets for most non-metals, in r²SCAN+rVV10, r²SCAN, rev-vdW-DF2 and PBE0-D3(BJ), of which the last three may prefer other structures. The top and the products were also tried as a triplet and with opposed spins, in r²SCAN+rVV10.", "cells": "The film is modelled by 5 periodic cells, with no surface, which were chosen from 12 for a low energy and a wide gap. Each was built from chosen groups, with no dangling bond, by Wooten, Winer and Weaire's bond switching on our own rough springs, at a chosen 1.72 g/cm³, so its chemistry is assumed, and a deposited film has more defects. The learned potential PET-MAD-S 1.6 then relaxed each, with or without a brief anneal, and kept whichever of 60 or more local disturbances lowered it, and r²SCAN+rVV10 relaxed it to zero stress. This record uses 3 of them, with their atoms relaxed again in VASP.", "atoms_in_a_cell": {"Si": 30, "C": 10, "O": 55, "H": 30}, "check_against_measurements": "These reactions missed our check against the literature, which is thin, and covers only H₂O and H₂ at Si–O, Ge–O, Si–Si and Si–N. With zero-point energies, r²SCAN+rVV10's lowest energies of reaction were 0.5 to 1.6 eV under four measured enthalpies, in silica, a sodium silicate and amorphous silicon, with one sign right. That mean error of 1.1 eV, or 530% of their size, misses both our first mark of 35% and the looser 0.3 eV that replaced it. Looking afterwards, we found each measured value between our lowest and typical ones, so these quickly made cells' most strained bonds are probably weaker than those that such measurements see. Only two of three measured orders were right, as H₂ came out harder to free from silicon than from its nitride. Two barriers met their mark of 25% on average, which says little: H₂'s release from silicon was 36% too high, and SiO₂'s typical barrier for H₂O matched a value that a model only extrapolates from the growth of cracks.", "known_errors": "In 14 such reactions of small molecules, all four functionals put the top too low against CCSD(T), by 0.16 to 0.23 eV on average (12 to 18%). So their agreement doesn't bound the error, and a rate may be 10³ to 10⁴ times too high at 25 °C, though tunnelling would raise the true one. Their energies of reaction were 0.03 to 0.05 eV off (4 to 8%). At 26 bonds in films, none of them a sulphide or selenide, our second DFT code agreed in r²SCAN+rVV10 to about 0.01 eV (1 to 2%). So did a 2×2×2 mesh, but for In₂O₃ and silicon's Si–Si, where it was 0.05 to 0.08 eV higher (3 to 13%). The search can miss the molecule's lowest pose near a bond, which leaves a barrier too low. The rest is by the learned potential. In a cell twice as wide, tops moved by 0.05 eV on average (3%) and products by 0.08 eV (13%), mostly down. The choice of random bonds leaves a typical value unsure by about 0.2 eV (11% of a top, and 27% of an energy of reaction), and a lowest value depends on these cells' few most strained bonds. In eight cases of silicon's compounds with no metal, a search with twice the effort moved no lowest or median top or energy of reaction by over 0.07 eV (7% of their mean size).", "definitions": "The molecule H–Y splits across one of the film's bonds M–X, to give M–Y and X–H. Here M is Si, X is C, and Y is the molecule's F. Energies over the free gas include the strain of making room in a cell of fixed volume, which a surface would spare, and which can outweigh the bonds' own energies in a dense film or for a large molecule. The molecule reacts alone, inside the film. A second molecule, a surface, a charge or a radical can lower the barrier greatly. Other reactions, as where H goes to an atom that isn't bonded to M, weren't searched, and may be easier or end lower. These products too may lie lower once they have moved further apart. The top is the path's highest saddle, and the barrier counts from the lowest minimum found before it, which is usually the intact molecule near the bond or bound to M. Its way through the film to that minimum isn't included, and may be the slower step. The potential also proposed other forms of the molecule and of the products near the path's two ends, and the ways between those and the path weren't followed. The energy of reaction is that of the products' lowest form found, with the molecule that leaves taken to the gas. Where the film relaxed lower once the gas was taken away, energies count from that. Rates are for one bond, by harmonic transition-state theory, with no tunnelling or back reaction. Only the molecule, M, X and X's own H vibrate, none more softly than 60 cm⁻¹. A prefactor goes with the barrier as given, and so holds the zero-point term. The rate at 1 bar is the rate once there times the chance that a molecule is there, in equilibrium with an ideal gas, and free energies have each gas at 1 bar. The film needn't last at these temperatures.", "search": "The cells have 30 such bonds. The potential searched 24 at random, and 6 more whose tops or products were their cell's lowest in a quicker look at the rest. At the random ones it found a saddle at 24. Those counts aren't DFT's.", "summary_eV": {"the lowest top over the free gas": {"r²SCAN+rVV10": 1.22, "r²SCAN": 1.34, "rev-vdW-DF2": 1.27, "PBE0-D3(BJ)": 1.38}, "the barrier at the bond with the lowest top": {"r²SCAN+rVV10": 1.64, "r²SCAN": 1.65, "rev-vdW-DF2": 1.64, "PBE0-D3(BJ)": 1.73}, "the lowest energy of reaction": {"r²SCAN+rVV10": -1.66, "r²SCAN": -1.77, "rev-vdW-DF2": -1.5, "PBE0-D3(BJ)": -1.48}, "a typical top over the free gas": {"r²SCAN+rVV10": 1.38, "r²SCAN": 1.5, "rev-vdW-DF2": 1.41, "PBE0-D3(BJ)": 1.56, "note": "It's over 3 bonds."}, "a typical barrier": {"r²SCAN+rVV10": 1.86, "r²SCAN": 1.88, "rev-vdW-DF2": 1.86, "PBE0-D3(BJ)": 2.01, "note": "It's over 3 bonds."}, "a typical energy of reaction": {"r²SCAN+rVV10": -1.53, "r²SCAN": -1.62, "rev-vdW-DF2": -1.36, "PBE0-D3(BJ)": -1.36, "note": "It's over 3 bonds."}}, "methods_agree_on": {"the sign of the lowest energy of reaction": true, "the sign of a typical energy of reaction": true, "the order of the bonds' tops": true, "the order of their energies of reaction": true}, "bonds": [{"cell": 1, "atoms_M_and_X": [2, 40], "chosen_for": "a low top", "outcome": "The path has one saddle.", "over_the_free_gas_and_the_bare_film_eV": {"before the top": {"r²SCAN+rVV10": -0.42, "r²SCAN": -0.32, "rev-vdW-DF2": -0.36, "PBE0-D3(BJ)": -0.35}, "top": {"r²SCAN+rVV10": 1.22, "r²SCAN": 1.34, "rev-vdW-DF2": 1.27, "PBE0-D3(BJ)": 1.38}, "products": {"r²SCAN+rVV10": -1.66, "r²SCAN": -1.77, "rev-vdW-DF2": -1.5, "PBE0-D3(BJ)": -1.48}}, "barrier_eV": {"r²SCAN+rVV10": 1.64, "r²SCAN": 1.65, "rev-vdW-DF2": 1.64, "PBE0-D3(BJ)": 1.73}, "r²SCAN+rVV10": {"zero-point_energies_to_add_eV": {"before the top": 0.07, "top": -0.03, "products": 0.03}, "top's_imaginary_wavenumber_with_the_rest_of_the_film_held_per_cm": 693, "bare_film": {"M's_neighbours_Å": "O 1.63, O 1.64, O 1.65, C 1.84", "X's_neighbours_Å": "H 1.09, H 1.09, H 1.10, Si 1.84", "angles_at_X_from_M_degrees": [110, 111, 112], "distances_Å": {"M–X": 1.84}, "Bader_charges": {"M": 3.15, "X": -0.75}, "gap_at_Γ_eV": {"r²SCAN+rVV10": 6.2, "PBE0-D3(BJ)": 8.0}}, "before the top": {"distances_Å": {"M–X": 1.83, "M–Y": 3.4, "Y–H": 0.95, "X–H": 3.26}, "Bader_charges": {"M": 3.15, "X": -0.81, "Y": -0.8, "H": 0.75}, "Y's_neighbours_Å": "H 0.95", "gap_at_Γ_eV": {"r²SCAN+rVV10": 6.21, "PBE0-D3(BJ)": 8.05}}, "top": {"distances_Å": {"M–X": 2.06, "M–Y": 1.96, "Y–H": 1.25, "X–H": 1.3}, "Bader_charges": {"M": 3.2, "X": -0.74, "Y": -0.79, "H": 0.47}, "gap_at_Γ_eV": {"r²SCAN+rVV10": 6.19, "PBE0-D3(BJ)": 8.02}}, "products": {"distances_Å": {"M–Y": 1.59}, "Bader_charges": {"M": 3.27, "Y": -0.85}, "Y's_neighbours_Å": "Si 1.59", "gap_at_Γ_eV": {"r²SCAN+rVV10": 6.19, "PBE0-D3(BJ)": 8.01}}, "atoms_about_M_at_the_top_Å": "Si(M) 0.00 0.00 0.00; O -0.04 -1.61 0.23; O -1.13 1.00 0.66; O 1.32 0.43 0.91; H(H) -0.12 0.07 -1.80; F(Y) -1.27 -0.25 -1.46; C(X) 1.12 0.43 -1.68; H 1.91 -0.29 -1.51; H 1.42 1.44 -1.40; Si -1.28 2.60 0.41; H 0.95 0.46 -2.77; Si 0.54 -2.88 -0.58; O 0.60 -2.52 -2.16; H -1.20 2.47 -2.05", "rates": {"25 °C": {"log10_prefactor_per_s": 13.6, "log10_rate_once_there_per_s": -14.1, "log10_rate_at_1_bar_per_s": -14.6, "its_range_over_the_methods": [-17.2, -14.6], "free_energy_of_reaction_eV": -1.64}, "400 °C": {"log10_prefactor_per_s": 12.6, "log10_rate_once_there_per_s": 0.3, "log10_rate_at_1_bar_per_s": -3.4, "its_range_over_the_methods": [-4.6, -3.4], "free_energy_of_reaction_eV": -1.63}, "900 °C": {"log10_prefactor_per_s": 12.3, "log10_rate_once_there_per_s": 5.3, "log10_rate_at_1_bar_per_s": 0.5, "its_range_over_the_methods": [-0.2, 0.5], "free_energy_of_reaction_eV": -1.57}}}}, {"cell": 1, "atoms_M_and_X": [24, 37], "chosen_for": "being typical", "outcome": "The path has one saddle. The barrier counts from another minimum of the molecule's, which lies 0.03 eV under the path's start.", "over_the_free_gas_and_the_bare_film_eV": {"before the top": {"r²SCAN+rVV10": -0.44, "r²SCAN": -0.35, "rev-vdW-DF2": -0.42, "PBE0-D3(BJ)": -0.41}, "top": {"r²SCAN+rVV10": 1.39, "r²SCAN": 1.52, "rev-vdW-DF2": 1.43, "PBE0-D3(BJ)": 1.6}, "products": {"r²SCAN+rVV10": -1.54, "r²SCAN": -1.63, "rev-vdW-DF2": -1.39, "PBE0-D3(BJ)": -1.37}}, "barrier_eV": {"r²SCAN+rVV10": 1.84, "r²SCAN": 1.86, "rev-vdW-DF2": 1.85, "PBE0-D3(BJ)": 2.01}, "r²SCAN+rVV10": {"zero-point_energies_to_add_eV": {"before the top": 0.07, "top": -0.02, "products": 0.04}, "top's_imaginary_wavenumber_with_the_rest_of_the_film_held_per_cm": 695, "bare_film": {"M's_neighbours_Å": "O 1.61, O 1.62, O 1.64, C 1.83", "X's_neighbours_Å": "H 1.09, H 1.09, H 1.09, Si 1.83", "angles_at_X_from_M_degrees": [110, 111, 112], "distances_Å": {"M–X": 1.83}, "Bader_charges": {"M": 3.16, "X": -0.74}, "gap_at_Γ_eV": {"r²SCAN+rVV10": 6.2, "PBE0-D3(BJ)": 8.0}}, "before the top": {"distances_Å": {"M–X": 1.83, "M–Y": 3.57, "Y–H": 0.95, "X–H": 2.93}, "Bader_charges": {"M": 3.15, "X": -0.76, "Y": -0.79, "H": 0.75}, "Y's_neighbours_Å": "H 0.95", "gap_at_Γ_eV": {"r²SCAN+rVV10": 6.21, "PBE0-D3(BJ)": 8.05}}, "top": {"distances_Å": {"M–X": 2.07, "M–Y": 1.92, "Y–H": 1.24, "X–H": 1.29}, "Bader_charges": {"M": 3.22, "X": -0.71, "Y": -0.8, "H": 0.47}, "gap_at_Γ_eV": {"r²SCAN+rVV10": 6.18, "PBE0-D3(BJ)": 7.96}}, "products": {"distances_Å": {"M–Y": 1.58}, "Bader_charges": {"M": 3.28, "Y": -0.84}, "Y's_neighbours_Å": "Si 1.58", "gap_at_Γ_eV": {"r²SCAN+rVV10": 6.21, "PBE0-D3(BJ)": 8.01}}, "atoms_about_M_at_the_top_Å": "Si(M) 0.00 0.00 0.00; O 0.60 -1.45 0.37; O -1.49 0.16 -0.64; O -0.29 0.56 1.52; H(H) 1.13 0.71 -1.22; F(Y) 0.59 -0.23 -1.82; C(X) 1.43 1.48 -0.22; H 2.09 1.14 0.59; H 0.86 2.35 0.06; H 2.12 1.80 -1.02; Si -2.87 -0.67 -0.50; H 1.75 1.80 2.68; H 0.30 -2.80 -2.52; H 1.97 -2.51 -2.04; C 1.10 -3.15 -1.86; H 2.25 -0.07 -3.60; H 3.65 0.17 -2.53; H 2.96 1.54 -3.43", "rates": {"25 °C": {"log10_prefactor_per_s": 13.4, "log10_rate_once_there_per_s": -17.6, "log10_rate_at_1_bar_per_s": -17.8, "its_range_over_the_methods": [-21.0, -17.8], "free_energy_of_reaction_eV": -1.49}, "400 °C": {"log10_prefactor_per_s": 12.5, "log10_rate_once_there_per_s": -1.3, "log10_rate_at_1_bar_per_s": -4.7, "its_range_over_the_methods": [-6.2, -4.7], "free_energy_of_reaction_eV": -1.43}, "900 °C": {"log10_prefactor_per_s": 12.2, "log10_rate_once_there_per_s": 4.3, "log10_rate_at_1_bar_per_s": -0.3, "its_range_over_the_methods": [-1.1, -0.3], "free_energy_of_reaction_eV": -1.32}}}}, {"cell": 1, "atoms_M_and_X": [30, 33], "chosen_for": "low products", "outcome": "The path has one saddle. The barrier counts from another minimum of the molecule's, which lies 0.09 eV under the path's start.", "over_the_free_gas_and_the_bare_film_eV": {"before the top": {"r²SCAN+rVV10": -0.14, "r²SCAN": 0.0, "rev-vdW-DF2": -0.02, "PBE0-D3(BJ)": 0.02}, "top": {"r²SCAN+rVV10": 1.24, "r²SCAN": 1.37, "rev-vdW-DF2": 1.3, "PBE0-D3(BJ)": 1.45}, "products": {"r²SCAN+rVV10": -1.64, "r²SCAN": -1.78, "rev-vdW-DF2": -1.5, "PBE0-D3(BJ)": -1.46}}, "barrier_eV": {"r²SCAN+rVV10": 1.38, "r²SCAN": 1.36, "rev-vdW-DF2": 1.32, "PBE0-D3(BJ)": 1.43}, "r²SCAN+rVV10": {"zero-point_energies_to_add_eV": {"before the top": 0.09, "top": -0.03, "products": 0.03}, "top's_imaginary_wavenumber_with_the_rest_of_the_film_held_per_cm": 783, "bare_film": {"M's_neighbours_Å": "O 1.63, O 1.63, O 1.63, C 1.83", "X's_neighbours_Å": "H 1.09, H 1.09, H 1.10, Si 1.83", "angles_at_X_from_M_degrees": [110, 111, 112], "distances_Å": {"M–X": 1.83}, "Bader_charges": {"M": 3.15, "X": -0.73}, "gap_at_Γ_eV": {"r²SCAN+rVV10": 6.2, "PBE0-D3(BJ)": 8.0}}, "before the top": {"distances_Å": {"M–X": 1.84, "M–Y": 2.78, "Y–H": 0.96, "X–H": 3.66}, "Bader_charges": {"M": 3.15, "X": -0.77, "Y": -0.8, "H": 0.75}, "Y's_neighbours_Å": "H 0.96", "gap_at_Γ_eV": {"r²SCAN+rVV10": 6.08, "PBE0-D3(BJ)": 7.91}}, "top": {"distances_Å": {"M–X": 2.06, "M–Y": 1.94, "Y–H": 1.2, "X–H": 1.33}, "Bader_charges": {"M": 3.2, "X": -0.71, "Y": -0.79, "H": 0.5}, "gap_at_Γ_eV": {"r²SCAN+rVV10": 6.0, "PBE0-D3(BJ)": 7.88}}, "products": {"distances_Å": {"M–Y": 1.58}, "Bader_charges": {"M": 3.28, "Y": -0.85}, "Y's_neighbours_Å": "Si 1.58", "gap_at_Γ_eV": {"r²SCAN+rVV10": 6.32, "PBE0-D3(BJ)": 8.1}}, "atoms_about_M_at_the_top_Å": "Si(M) 0.00 0.00 0.00; O 0.87 -0.61 -1.23; O -0.02 1.62 0.09; O 0.95 -0.33 1.31; H(H) -1.66 -0.70 -0.32; F(Y) -1.58 0.20 -1.11; C(X) -1.20 -1.57 0.58; H -0.49 -2.34 0.29; H -1.24 -1.46 1.66; H -2.19 -1.95 0.27; O -0.51 -1.18 -3.43; O -1.56 1.26 -3.84; O -4.32 -0.78 -1.39", "rates": {"25 °C": {"log10_prefactor_per_s": 14.4, "log10_rate_once_there_per_s": -8.9, "log10_rate_at_1_bar_per_s": -14.8, "its_range_over_the_methods": [-18.4, -14.8], "free_energy_of_reaction_eV": -1.61}, "400 °C": {"log10_prefactor_per_s": 13.3, "log10_rate_once_there_per_s": 3.0, "log10_rate_at_1_bar_per_s": -3.7, "its_range_over_the_methods": [-5.3, -3.7], "free_energy_of_reaction_eV": -1.57}, "900 °C": {"log10_prefactor_per_s": 13.0, "log10_rate_once_there_per_s": 7.1, "log10_rate_at_1_bar_per_s": 0.2, "its_range_over_the_methods": [-0.7, 0.2], "free_energy_of_reaction_eV": -1.49}}}}, {"cell": 2, "atoms_M_and_X": [13, 31], "chosen_for": "being typical", "outcome": "The path has one saddle. The barrier counts from another minimum of the molecule's, which lies 0.11 eV under the path's start.", "over_the_free_gas_and_the_bare_film_eV": {"before the top": {"r²SCAN+rVV10": -0.55, "r²SCAN": -0.45, "rev-vdW-DF2": -0.52, "PBE0-D3(BJ)": -0.5}, "top": {"r²SCAN+rVV10": 1.36, "r²SCAN": 1.48, "rev-vdW-DF2": 1.38, "PBE0-D3(BJ)": 1.54}, "products": {"r²SCAN+rVV10": -1.51, "r²SCAN": -1.61, "rev-vdW-DF2": -1.34, "PBE0-D3(BJ)": -1.35}}, "barrier_eV": {"r²SCAN+rVV10": 1.91, "r²SCAN": 1.93, "rev-vdW-DF2": 1.9, "PBE0-D3(BJ)": 2.04}, "r²SCAN+rVV10": {"zero-point_energies_to_add_eV": {"before the top": 0.07, "top": -0.02, "products": 0.05}, "top's_imaginary_wavenumber_with_the_rest_of_the_film_held_per_cm": 682, "bare_film": {"M's_neighbours_Å": "O 1.62, O 1.63, O 1.63, C 1.84", "X's_neighbours_Å": "H 1.09, H 1.09, H 1.10, Si 1.84", "angles_at_X_from_M_degrees": [111, 111, 111], "distances_Å": {"M–X": 1.84}, "Bader_charges": {"M": 3.16, "X": -0.71}, "gap_at_Γ_eV": {"r²SCAN+rVV10": 6.16, "PBE0-D3(BJ)": 7.95}}, "before the top": {"distances_Å": {"M–X": 1.83, "M–Y": 4.13, "Y–H": 0.95, "X–H": 3.8}, "Bader_charges": {"M": 3.16, "X": -0.74, "Y": -0.8, "H": 0.76}, "Y's_neighbours_Å": "H 0.95", "gap_at_Γ_eV": {"r²SCAN+rVV10": 6.21, "PBE0-D3(BJ)": 8.01}}, "top": {"distances_Å": {"M–X": 2.1, "M–Y": 1.97, "Y–H": 1.23, "X–H": 1.29}, "Bader_charges": {"M": 3.21, "X": -0.68, "Y": -0.79, "H": 0.47}, "gap_at_Γ_eV": {"r²SCAN+rVV10": 6.11, "PBE0-D3(BJ)": 7.93}}, "products": {"distances_Å": {"M–Y": 1.58}, "Bader_charges": {"M": 3.28, "Y": -0.85}, "Y's_neighbours_Å": "Si 1.58", "gap_at_Γ_eV": {"r²SCAN+rVV10": 6.28, "PBE0-D3(BJ)": 8.08}}, "atoms_about_M_at_the_top_Å": "Si(M) 0.00 0.00 0.00; O -0.99 1.26 0.22; O -0.01 -1.21 1.08; O 1.46 0.74 0.25; H(H) -0.51 -0.75 -1.56; F(Y) -1.53 -0.87 -0.88; C(X) 0.71 -0.48 -1.91; H 1.55 -1.09 -1.59; H 1.02 0.51 -2.23; H 0.30 -0.98 -2.81; H -3.16 -1.43 1.23; C -2.65 -2.37 1.45; H -2.59 -2.94 0.51", "rates": {"25 °C": {"log10_prefactor_per_s": 13.2, "log10_rate_once_there_per_s": -19.2, "log10_rate_at_1_bar_per_s": -19.2, "its_range_over_the_methods": [-21.3, -19.0], "free_energy_of_reaction_eV": -1.46}, "400 °C": {"log10_prefactor_per_s": 12.3, "log10_rate_once_there_per_s": -2.1, "log10_rate_at_1_bar_per_s": -4.6, "its_range_over_the_methods": [-6.0, -4.6], "free_energy_of_reaction_eV": -1.4}, "900 °C": {"log10_prefactor_per_s": 12.0, "log10_rate_once_there_per_s": 3.7, "log10_rate_at_1_bar_per_s": -0.2, "its_range_over_the_methods": [-1.0, -0.2], "free_energy_of_reaction_eV": -1.29}}}}, {"cell": 2, "atoms_M_and_X": [14, 38], "chosen_for": "being typical", "outcome": "The path has one saddle. The barrier counts from another minimum of the molecule's, which lies 0.07 eV under the path's start.", "over_the_free_gas_and_the_bare_film_eV": {"before the top": {"r²SCAN+rVV10": -0.45, "r²SCAN": -0.36, "rev-vdW-DF2": -0.41, "PBE0-D3(BJ)": -0.41}, "top": {"r²SCAN+rVV10": 1.37, "r²SCAN": 1.5, "rev-vdW-DF2": 1.41, "PBE0-D3(BJ)": 1.55}, "products": {"r²SCAN+rVV10": -1.52, "r²SCAN": -1.62, "rev-vdW-DF2": -1.36, "PBE0-D3(BJ)": -1.36}}, "barrier_eV": {"r²SCAN+rVV10": 1.83, "r²SCAN": 1.86, "rev-vdW-DF2": 1.82, "PBE0-D3(BJ)": 1.97}, "r²SCAN+rVV10": {"zero-point_energies_to_add_eV": {"before the top": 0.08, "top": -0.02, "products": 0.04}, "top's_imaginary_wavenumber_with_the_rest_of_the_film_held_per_cm": 707, "bare_film": {"M's_neighbours_Å": "O 1.62, O 1.62, O 1.63, C 1.83", "X's_neighbours_Å": "H 1.09, H 1.09, H 1.10, Si 1.83", "angles_at_X_from_M_degrees": [110, 110, 112], "distances_Å": {"M–X": 1.83}, "Bader_charges": {"M": 3.17, "X": -0.77}, "gap_at_Γ_eV": {"r²SCAN+rVV10": 6.16, "PBE0-D3(BJ)": 7.95}}, "before the top": {"distances_Å": {"M–X": 1.83, "M–Y": 3.76, "Y–H": 0.95, "X–H": 3.92}, "Bader_charges": {"M": 3.16, "X": -0.82, "Y": -0.8, "H": 0.75}, "Y's_neighbours_Å": "H 0.95", "gap_at_Γ_eV": {"r²SCAN+rVV10": 6.17, "PBE0-D3(BJ)": 8.0}}, "top": {"distances_Å": {"M–X": 2.07, "M–Y": 1.96, "Y–H": 1.23, "X–H": 1.3}, "Bader_charges": {"M": 3.22, "X": -0.74, "Y": -0.79, "H": 0.47}, "gap_at_Γ_eV": {"r²SCAN+rVV10": 6.17, "PBE0-D3(BJ)": 7.97}}, "products": {"distances_Å": {"M–Y": 1.58}, "Bader_charges": {"M": 3.29, "Y": -0.84}, "Y's_neighbours_Å": "Si 1.58", "gap_at_Γ_eV": {"r²SCAN+rVV10": 6.16, "PBE0-D3(BJ)": 7.94}}, "atoms_about_M_at_the_top_Å": "Si(M) 0.00 0.00 0.00; O -0.83 -0.45 -1.31; O 1.61 -0.21 0.03; O -0.38 -1.12 1.14; H(H) -0.39 1.76 0.09; F(Y) 0.37 1.72 -0.87; C(X) -1.13 1.35 1.09; H -2.04 0.75 1.01; H -0.71 1.30 2.09; H -1.47 2.39 0.92; H 0.43 2.01 -3.34; H -1.24 4.03 2.38", "rates": {"25 °C": {"log10_prefactor_per_s": 13.5, "log10_rate_once_there_per_s": -17.4, "log10_rate_at_1_bar_per_s": -17.6, "its_range_over_the_methods": [-20.3, -17.6], "free_energy_of_reaction_eV": -1.47}, "400 °C": {"log10_prefactor_per_s": 12.6, "log10_rate_once_there_per_s": -1.1, "log10_rate_at_1_bar_per_s": -4.7, "its_range_over_the_methods": [-6.0, -4.7], "free_energy_of_reaction_eV": -1.42}, "900 °C": {"log10_prefactor_per_s": 12.3, "log10_rate_once_there_per_s": 4.4, "log10_rate_at_1_bar_per_s": -0.3, "its_range_over_the_methods": [-1.0, -0.3], "free_energy_of_reaction_eV": -1.32}}}}, {"cell": 3, "atoms_M_and_X": [8, 33], "chosen_for": "a low top", "outcome": "The path has one saddle. The barrier counts from another minimum of the molecule's, which lies 0.09 eV under the path's start.", "over_the_free_gas_and_the_bare_film_eV": {"before the top": {"r²SCAN+rVV10": -0.31, "r²SCAN": -0.2, "rev-vdW-DF2": -0.28, "PBE0-D3(BJ)": -0.22}, "top": {"r²SCAN+rVV10": 1.27, "r²SCAN": 1.41, "rev-vdW-DF2": 1.28, "PBE0-D3(BJ)": 1.47}, "products": {"r²SCAN+rVV10": -1.49, "r²SCAN": -1.61, "rev-vdW-DF2": -1.35, "PBE0-D3(BJ)": -1.33}}, "barrier_eV": {"r²SCAN+rVV10": 1.59, "r²SCAN": 1.61, "rev-vdW-DF2": 1.56, "PBE0-D3(BJ)": 1.69}, "r²SCAN+rVV10": {"zero-point_energies_to_add_eV": {"before the top": 0.08, "top": -0.03, "products": 0.04}, "top's_imaginary_wavenumber_with_the_rest_of_the_film_held_per_cm": 711, "bare_film": {"M's_neighbours_Å": "O 1.63, O 1.63, O 1.64, C 1.83", "X's_neighbours_Å": "H 1.09, H 1.09, H 1.10, Si 1.83", "angles_at_X_from_M_degrees": [109, 111, 113], "distances_Å": {"M–X": 1.83}, "Bader_charges": {"M": 3.15, "X": -0.81}, "gap_at_Γ_eV": {"r²SCAN+rVV10": 6.27, "PBE0-D3(BJ)": 8.08}}, "before the top": {"distances_Å": {"M–X": 1.83, "M–Y": 3.5, "Y–H": 0.96, "X–H": 3.05}, "Bader_charges": {"M": 3.15, "X": -0.81, "Y": -0.8, "H": 0.75}, "Y's_neighbours_Å": "H 0.96", "gap_at_Γ_eV": {"r²SCAN+rVV10": 6.24, "PBE0-D3(BJ)": 8.06}}, "top": {"distances_Å": {"M–X": 2.06, "M–Y": 1.95, "Y–H": 1.22, "X–H": 1.31}, "Bader_charges": {"M": 3.2, "X": -0.76, "Y": -0.79, "H": 0.49}, "gap_at_Γ_eV": {"r²SCAN+rVV10": 6.28, "PBE0-D3(BJ)": 8.1}}, "products": {"distances_Å": {"M–Y": 1.58}, "Bader_charges": {"M": 3.28, "Y": -0.84}, "Y's_neighbours_Å": "Si 1.58", "gap_at_Γ_eV": {"r²SCAN+rVV10": 6.22, "PBE0-D3(BJ)": 8.02}}, "atoms_about_M_at_the_top_Å": "Si(M) 0.00 0.00 0.00; O -1.01 -0.09 -1.26; O -0.05 1.37 0.88; O -0.68 -1.05 1.08; H(H) 1.68 -0.08 -0.70; F(Y) 1.24 0.96 -1.16; C(X) 1.68 -1.20 -0.01; H 1.85 -1.23 1.06; H 1.24 -2.12 -0.38; H 2.68 -1.13 -0.47; Si -0.78 1.81 2.24; Si -0.97 0.06 -2.89; H 0.90 -1.50 -2.94; H 1.40 0.03 -3.68; H 2.63 2.91 -1.31; H 2.07 2.46 -2.91; C 2.64 3.22 -2.36", "rates": {"25 °C": {"log10_prefactor_per_s": 13.8, "log10_rate_once_there_per_s": -13.0, "log10_rate_at_1_bar_per_s": -15.5, "its_range_over_the_methods": [-18.8, -15.5], "free_energy_of_reaction_eV": -1.45}, "400 °C": {"log10_prefactor_per_s": 12.8, "log10_rate_once_there_per_s": 1.0, "log10_rate_at_1_bar_per_s": -3.9, "its_range_over_the_methods": [-5.4, -3.9], "free_energy_of_reaction_eV": -1.41}, "900 °C": {"log10_prefactor_per_s": 12.6, "log10_rate_once_there_per_s": 5.7, "log10_rate_at_1_bar_per_s": 0.1, "its_range_over_the_methods": [-0.7, 0.1], "free_energy_of_reaction_eV": -1.32}}}}], "run_times": ["r²SCAN+rVV10 relaxation of the film alone, in VASP, 3 runs (125 atoms): 247 to 296 s each on 16 vCPUs (AMD EPYC, Intel Xeon).", "a search for the reaction's paths with the learned potential PET-MAD and D3(BJ), 3 runs (127 atoms): 2,020 to 2,078 s each on 8 vCPUs (AMD EPYC).", "r²SCAN+rVV10 search for the saddle and its two sides, in VASP, with the learned potential PET-MAD choosing the steps, 6 runs (127 atoms): 2,206 to 3,252 s each on 16 vCPUs (AMD EPYC, Intel Xeon).", "r²SCAN+rVV10 relaxation of the products, in VASP, with the learned potential PET-MAD choosing the steps, 12 runs (122 atoms): 150 to 427 s each on 16 vCPUs (AMD EPYC, Intel Xeon).", "single points in r²SCAN+rVV10, then rev-vdW-DF2, then r²SCAN, then PBE0-D3(BJ), in VASP, 23 runs (2 to 127 atoms): 166 to 1,884 s each on 16 vCPUs (AMD EPYC, Intel Xeon).", "r²SCAN+rVV10 vibrations of the reacting atoms, by finite differences, in VASP, 24 runs (122 to 127 atoms): 585 to 3,949 s each on 16 vCPUs (AMD EPYC, Intel Xeon).", "r²SCAN+rVV10 single points with no spin, opposed spins and as a triplet, in VASP, 12 runs (122 to 127 atoms): 569 to 1,219 s each on 16 vCPUs (AMD EPYC, Intel Xeon).", "r²SCAN+rVV10 relaxation of the film once the gas is taken out, in VASP, with the learned potential PET-MAD choosing the steps, 6 runs (125 atoms): 256 to 354 s each on 16 vCPUs (AMD EPYC, Intel Xeon).", "r²SCAN+rVV10 relaxation and vibrations of the free gas, in VASP, 2 runs (2 to 5 atoms): 341 to 632 s each on 16 vCPUs (Intel Xeon)."]}